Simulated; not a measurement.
{"title": "HF breaking the Si–N back bond of (*N)(*O)₂SiF, with a neighbouring group of the surface as the proton's relay, on amorphous Si₂N₂O with 1.7 NH₂, 3.4 OH and 3.4 NH per nm², at site 2", "sort": "cleavage of a back bond", "process": "chemical etching, by neutral molecules or atoms in a vacuum, with no ions, light or solvent", "equation": "(*N)(*O)₂SiF + HF(g) → (*O)₂SiF₂ + *NH", "notation": "A star marks an atom that is bound to the rest of the solid, a dot a dangling bond, and (g) one molecule or atom in the gas.", "surface": "amorphous Si₂N₂O with 1.7 NH₂, 3.4 OH and 3.4 NH per nm². On the reacting Si atom, F took the place of NH₂. The values are those of this slab's site 2 alone, and a glass's other sites can differ widely, even with the same formula.", "molecules": ["HF, hydrogen fluoride"], "series": [{"series": "A molecule breaks one of a surface atom's bonds (the etchant: HF; the surface: amorphous Si₂N₂O with 1.7 NH₂, 3.4 OH and 3.4 NH per nm²; the site: 2; the bond: to *N (a back bond); the atom's end groups: F; the atom's bonds to the solid: 3)", "what_changes": "the proton's relay", "here": "a group of the surface"}, {"series": "A molecule breaks one of a surface atom's bonds (the etchant: HF; the proton's relay: a group of the surface; the surface: amorphous Si₂N₂O with 1.7 NH₂, 3.4 OH and 3.4 NH per nm²; the site: 2; the atom's end groups: F; the atom's bonds to the solid: 3; the kind of bond: one to the solid)", "what_changes": "the bond", "here": "to *N (a back bond)"}, {"series": "A molecule breaks one of a surface atom's bonds (the etchant: HF; the proton's relay: a group of the surface; the surface: amorphous Si₂N₂O with 1.7 NH₂, 3.4 OH and 3.4 NH per nm²; the site: 2; the bond: to *N (a back bond); the atom's bonds to the solid: 3)", "what_changes": "the atom's end groups", "here": "F"}, {"series": "A molecule breaks one of a surface atom's bonds (the etchant: HF; the proton's relay: a group of the surface; the atom's end groups: F; the atom's bonds to the solid: 3; the kind of bond: one to the solid)", "what_changes": "the surface and its site, and where an atom has unlike bonds the one that breaks", "here": "amorphous Si₂N₂O with 1.7 NH₂, 3.4 OH and 3.4 NH per nm²; site 2; (*N)(*O)₂SiF; bond to *N (a back bond)"}, {"series": "A molecule breaks one of a surface atom's bonds (the etchant: HF; the proton's relay: a group of the surface; the surface: amorphous Si₂N₂O with 1.7 NH₂, 3.4 OH and 3.4 NH per nm²; the site: 2; the atom's end groups at first: F; the kind of bond: one to the solid; the earlier steps' gas: HF)", "what_changes": "the number of earlier steps on that atom, and where an atom has unlike bonds the one that breaks", "here": "0, (*N)(*O)₂SiF, bond to *N (a back bond)"}], "method": {"slab": "The slab was cut from a glass that learned NEP potentials quenched from the melt, and that r²SCAN+rVV10 relaxed to zero stress. Its lower part is held, and the cut bonds there are capped with H. The learned PET-MAD-S 1.6 annealed both the glass and the slab's top, and r²SCAN+rVV10 then chose among several forms. For this record DFT relaxed all but the 43 held atoms of the slab's 113 (Si₃₅N₃₇H₂₂O₁₈F), in a periodic cell of 10.92 by 10.79 Å at 90° (1.18 nm²) that is 25 Å high. The cell's sides and the held atoms' places were set beforehand, with our DFT code, another plane-wave PAW code.", "dft": "Plane-wave PAW DFT in VASP 6.6.1, with a cutoff of 500 eV, the Γ point alone, Gaussian smearing of 0.01 eV and a dipole correction. Each gas is one molecule in a box, at the same cutoff. The PAW datasets are VASP's F_GW_new, H_GW, N_GW_new, O_GW_new and Si, whose projectors are applied in real space on slabs. Structures were converged on r²SCAN+rVV10's own forces, to 0.03 eV/Å unless a doubt says otherwise, by our optimiser, in which a learned potential only chooses the next point. Each energy is then a single point from a fresh start, with its total moment held at a whole number. Where a closed shell on a slab had orbitals that polarise easily, or a narrow gap, a start with opposed moments was tried too, and a triplet if that won, if the gap was narrow or, in r²SCAN+rVV10, if one atom had filled and empty levels close together. A molecule with a small gap was tried at other total moments. Other methods began from r²SCAN+rVV10's moments, and on a slab kept an open shell's total. The lowest state is given, and that search can miss a lower one. The values in HSE06-D3(BJ), rev-vdW-DF2 and RPBE are such single points on r²SCAN+rVV10's structures, and not those methods' own minima or saddles. RPBE has no dispersion term, so can put a state that dispersion binds, as it does a large adsorbed molecule, far too high. Short launches in RPBE start each run, seed its spins, and print the charges of r²SCAN+rVV10's orbitals, which they then hold still. Their energies and forces, of which VASP can warn, aren't used. HSE06's exact exchange is on VASP's coarser grid (PRECFOCK = Fast), which by an estimate puts about 1% of such cases off by 0.02 to 0.05 eV, or over 10% of a small value.", "search": "Paths were searched with the potential PET-MAD (PET-MAD-S 1.6, learned from r²SCAN without spin), with D3(BJ) added. From 2 choices of reacting atoms it relaxed 151 poses with the bonds half made, tried to climb from 3 of them to saddles, and drove the bonds from 42 other starts, and found 35 paths, repeats included. One of the lowest paths was then tried in DFT. Each saddle has a negative curvature in DFT, and was followed down on both sides. A lower path, or another reaction altogether, may exist. Any barrier between the gas and the path's start wasn't searched for in DFT. Beside those counts, a second search from 22 new starts, with another learned potential, offered DFT no further path. The lowest product was also sought by a second search, from new starts. Paths were only sought at the bonds that have a relay nearby, but products at any of the site's like bonds. Adsorbed forms were then sought again, by 113 relaxations on PET-MAD, this time also keeping those in which a proton passes to a base. Some began on the nearby NH₂ groups, which was only tried for hydrogen halides. DFT relaxed 1 of the new forms, which gave the adsorbed complex.", "zero_point_terms": "They are harmonic, from the vibrations of 12 atoms at and around the reacting bonds, with all the others held. DFT's are from central differences of 0.03 Å, which soften the turning of an X–H, so that a free H₂'s or HF's reads up to about 200i cm⁻¹. "}, "known_errors": ["Where 17 saddles from the same search were set against experiments, mostly for small molecules on silicon and metals, r²SCAN+rVV10's energy from the gas was off by 0.38 eV on average (70% of their mean size), and too low in 16. Against seven measured activation energies of eliminations from silanes, halodisilanes and germanes in the gas, r²SCAN+rVV10 with zero-point terms was off by 0.18 eV on average (8%), and missed our mark on the changes between like reactions (0.28 eV off, or about 100% of their mean size). On those molecules ωB97M-V (7%) and CCSD(T) (5%) met our marks. The highest step of one atom's removal didn't predict the measured activation energies of eight whole etches of Si and SiO₂, and missed our mark. Three of those, all by halogens or their atoms, had a stage for which no path to a stable product was found, and the other five were off by 0.8 eV on average (about 80%). These checks, and any counts of repeated searches, are from calculations in our DFT code, another code. The quickest 26 of 28 steps that were searched afresh in both codes had the same sort of outcome, though in one a search found only a part of the path. Their r²SCAN+rVV10 barriers and other energies differed by a mean 0.018 eV (under 2%), and by at most 0.05 eV but for two reaction energies (0.13 and 0.28 eV), whose searches probably found different products. The other 2 weren't compared.", "In a random 44 steps with a whole barrier, a harder search from another seed moved that by a mean 0.04 eV (3%), and lowered no highest saddle by over 0.05 eV, but in two it found only a barrier 0.3 or 0.5 eV (5 or 48%) higher. Of eight with a partial or stray path, it lowered one by 1.05 eV (75% of those barriers' mean). Of 11 with no barrier, it gave a saddle in one. ", "Energies are electronic ones, extrapolated to no smearing, with no zero-point, thermal or entropy terms and no spin–orbit coupling. They hold for this slab and coverage, and the slab's size wasn't varied for this case.", "A lower adsorbed form may still lie nearby. "], "doubts": ["This is one patch of 1.2 nm² of one glass, whose sites differ from each other and from other patches'. Its top has tetrahedra that share an edge, which may be unusually reactive."], "reacting_bonds": {"mechanism_searched": "The reacting Si atom gains F, and the N atom from which it parts gains H. The proton goes by way of a neighbouring group of the surface, which takes it and gives up one of its own.", "site_and_mechanism": "by a relay", "bonds_to_form": ["Si84–F114", "O111–H115", "N77–H112"], "bonds_to_break": ["F114–H115", "O111–H112", "Si84–N77"]}, "outcome": "Its path reached no stable product, though the same step with no relay has one. The atoms had to be dragged into the product's bonding, and fell out of it when they were let go. Any saddle among the states only leads to an intermediate on the way.", "values": [{"quantity": "barrier", "definition": "Its path reached no stable product, so the barrier is unknown.", "eV": null}, {"quantity": "adsorption energy", "definition": "The energy of the adsorbed complex less that of the reactants apart. It's negative where the gas binds, before it reacts. Only places near the reacting sites were searched.", "eV": {"r²SCAN+rVV10": -0.83, "HSE06-D3(BJ)": -0.76, "rev-vdW-DF2": -0.79, "RPBE": -0.48}, "agreement": "The slab's 3 methods with dispersion agree on the sign, and span 0.07 eV, or 8% of r²SCAN+rVV10's value. RPBE, without dispersion, has the same sign as r²SCAN+rVV10.", "zero_point_term_to_add_eV": {"r²SCAN+rVV10": 0.06}}], "notes": ["No rate is given, since the barrier or the vibrations that were calculated don't support one."], "states": {"about": "All of these are r²SCAN+rVV10's, unless a key names another method. An atom's number is its place in the cell, and a bonded neighbour is any atom within about 1.3 times the sum of the covalent radii, which at a saddle can be a mere contact. Energies count from the surface before the step, with any arriving gas far away. An imaginary wavenumber is from DFT's curvature along a direction that the optimiser's model gave, so its size is roughly a lower limit. Stiff vibrations are the harmonic ones above 1300 cm⁻¹, of the atoms around the reacting bonds alone. A slab's gap and edges are those of the whole thin slab at its k-points, surface states and underside included, so they aren't the material's own. Where a molecule has no bound empty level, its LUMO is a state of its box. The dipole is the whole cell's, and is positive where its positive end is on top. Bader's charges are from VASP's smooth valence density, in basins that critic2 found, and in tests lay up to 0.23 e from those of our DFT code (about 6% of Si's, and 10% of H's). ", "in_order": [{"state": "the surface before the step", "is": "a minimum", "lengths_Å": {"N77–H112": 2.14, "O111–H112": 0.97, "Si84–N77": 1.7}, "stiff_vibrations_per_cm": [3660], "bonded_neighbours_Å": {"N77": "Si84 1.70, Si64 1.74, Si72 1.78", "Si84": "F113 1.59, O74 1.62, O78 1.62, N77 1.70", "O111": "H112 0.97, Si82 1.62", "H112": "O111 0.97"}, "bader_charges_e": {"N77": -2.31, "Si84": 3.23, "O111": -1.49, "H112": 0.68}, "gap_eV": {"r²SCAN+rVV10": 4.48, "HSE06-D3(BJ)": 5.28}, "band_edges_from_the_vacuum_eV": {"r²SCAN+rVV10": {"highest_filled": -6.01, "lowest_empty": -1.52}, "HSE06-D3(BJ)": {"highest_filled": -6.67, "lowest_empty": -1.39}}, "dipole_e_Å": -0.38}, {"state": "the arriving gas", "is": "a molecule of HF", "lengths_Å": {"F114–H115": 0.92}, "stiff_vibrations_per_cm": [4055], "bonded_neighbours_Å": {"F114": "H115 0.92", "H115": "F114 0.92"}, "bader_charges_e": {"F114": -0.77, "H115": 0.77}, "homo_lumo_gap_eV": {"r²SCAN+rVV10": 9.72, "HSE06-D3(BJ)": 10.73}}, {"state": "the adsorbed complex", "is": "a minimum off the path, the lowest that was found with the gas whole, which may lie at another site", "energy_eV": -0.83, "lengths_Å": {"F114–H115": 1.01, "H115–N106": 1.5, "F114–H110": 1.73}, "stiff_vibrations_per_cm": [2341, 3693], "bonded_neighbours_Å": {"N106": "H107 1.02, H108 1.02, Si76 1.74", "H110": "O109 0.97", "F114": "H115 1.01", "H115": "F114 1.01"}, "bader_charges_e": {"N106": -1.64, "H110": 0.71, "F114": -0.81, "H115": 0.71, "sum over the atoms from the gas": -0.1}, "gap_eV": {"r²SCAN+rVV10": 4.47, "HSE06-D3(BJ)": 5.28}, "dipole_e_Å": -0.44}, {"state": "the path's start", "is": "a minimum", "energy_eV": -0.61, "lengths_Å": {"Si84–F114": 3.46, "O111–H115": 1.67, "N77–H112": 2.05, "F114–H115": 0.95, "O111–H112": 0.98, "Si84–N77": 1.71}, "stiff_vibrations_per_cm": [3331, 3518], "bonded_neighbours_Å": {"N77": "Si84 1.71, Si64 1.74, Si72 1.78", "Si84": "F113 1.59, O78 1.62, O74 1.62, N77 1.71", "O111": "H112 0.98, Si82 1.65", "H112": "O111 0.98", "F114": "H115 0.95", "H115": "F114 0.95"}, "bader_charges_e": {"N77": -2.31, "Si84": 3.23, "O111": -1.48, "H112": 0.68, "F114": -0.81, "H115": 0.76, "sum over the atoms from the gas": -0.05}, "gap_eV": {"r²SCAN+rVV10": 4.49, "HSE06-D3(BJ)": 5.28}, "dipole_e_Å": -0.4}, {"state": "the saddle", "is": "a saddle", "energy_eV": -0.03, "lengths_Å": {"Si84–F114": 2.53, "O111–H115": 1.17, "N77–H112": 1.06, "F114–H115": 1.19, "O111–H112": 1.7, "Si84–N77": 1.79}, "angles_deg": {"H115–F114–Si84": 107, "N77–Si84–F114": 78, "F114–H115–O111": 166, "H112–O111–H115": 75, "O111–H112–N77": 157, "Si84–N77–H112": 109}, "stiff_vibrations_per_cm": [1394, 1434, 2755], "bonded_neighbours_Å": {"N77": "H112 1.06, Si84 1.79, Si64 1.83, Si72 1.87", "Si84": "F113 1.57, O78 1.61, O74 1.62, N77 1.79", "O111": "H115 1.17, Si82 1.60", "H112": "N77 1.06", "F114": "H115 1.19", "H115": "O111 1.17, F114 1.19"}, "bader_charges_e": {"N77": -2.12, "Si84": 3.23, "O111": -1.51, "H112": 0.55, "F114": -0.81, "H115": 0.69, "sum over the atoms from the gas": -0.12}, "gap_eV": {"r²SCAN+rVV10": 4.5, "HSE06-D3(BJ)": 5.27}, "dipole_e_Å": -0.65}, {"state": "intermediate 1", "is": "a minimum", "energy_eV": -0.8, "lengths_Å": {"Si84–F114": 1.61, "O111–H115": 0.96, "N77–H112": 1.03, "F114–H115": 3.19, "O111–H112": 2.1, "Si84–N77": 2.16}, "stiff_vibrations_per_cm": [3371, 3834], "bonded_neighbours_Å": {"N77": "H112 1.03, Si64 1.77, Si72 1.83, Si84 2.16", "Si84": "F114 1.61, F113 1.66, O74 1.62, O78 1.65, N77 2.16", "O111": "H115 0.96, Si82 1.64", "H112": "N77 1.03", "F114": "Si84 1.61", "H115": "O111 0.96"}, "bader_charges_e": {"N77": -2.01, "Si84": 3.26, "O111": -1.45, "H112": 0.48, "F114": -0.85, "H115": 0.65, "sum over the atoms from the gas": -0.2}, "gap_eV": {"r²SCAN+rVV10": 4.46, "HSE06-D3(BJ)": 5.26}, "dipole_e_Å": -0.3}, {"state": "the path's end", "is": "no minimum, but the point to which the atoms were dragged", "energy_eV": -0.77, "lengths_Å": {"Si84–F114": 1.6, "O111–H115": 0.96, "N77–H112": 1.02, "F114–H115": 3.32, "O111–H112": 2.15, "Si84–N77": 2.42}}]}, "structures": {"about": "Positions in Å of the reacting groups and the atoms that hold them, with the vacuum along +z. The minima and saddles are r²SCAN+rVV10's. The slab is periodic in its plane, so two bonded atoms may be printed a cell apart.", "the path's start": "Si64 3.66 3.38 13.58; Si72 3.23 1.13 14.41; O74 6.59 1.04 14.68; N77 4.34 2.45 14.89; O78 6.80 3.73 14.87; Si82 2.25 5.05 15.42; Si84 5.99 2.40 15.33; O111 2.94 4.23 16.68; H112 3.30 3.36 16.40; F113 6.13 2.29 16.90; F114 5.27 5.38 16.94; H115 4.41 4.97 16.95", "the saddle": "Si64 3.63 3.41 13.58; Si72 3.19 1.08 14.38; O74 6.51 1.09 14.64; N77 4.30 2.46 15.00; O78 6.90 3.66 14.76; Si82 2.27 5.03 15.49; Si84 6.04 2.45 15.38; O111 2.94 4.14 16.63; H112 3.76 2.91 15.80; F113 6.31 2.16 16.91; F114 5.25 4.52 16.59; H115 4.08 4.40 16.73"}, "run_times": ["r²SCAN+rVV10 relaxation in VASP, with the learned potential PET-MAD choosing the steps (113 atoms): 473 s on 16 vCPUs (AMD EPYC).", "r²SCAN+rVV10 single point in VASP, after a rough start in RPBE, 13 runs (113 to 115 atoms): 187 to 973 s each on 32 vCPUs (AMD EPYC, Intel Xeon).", "search for the lowest product with the learned potential PET-MAD and D3(BJ), 2 runs (115 atoms): 318 to 600 s each on 16 vCPUs (AMD EPYC, Intel Xeon).", "search for the step's paths with the learned potential PET-MAD and D3(BJ) (115 atoms): 8,866 s on 16 vCPUs (AMD EPYC).", "starts for a second search with the learned potential PET-MAD and D3(BJ) (115 atoms): 533 s on 8 vCPUs (AMD EPYC).", "searches for saddles and their ends with a learned potential, and not DFT (115 atoms): 145 s on one shared H100.", "r²SCAN+rVV10 relaxation in VASP, with the learned potential PET-MAD choosing the steps, 9 runs (113 to 115 atoms): 241 to 693 s each on 32 vCPUs (AMD EPYC, Intel Xeon).", "r²SCAN+rVV10 relaxation of a molecule in VASP, with the learned potential PET-MAD choosing the steps (2 atoms): 112 s on 8 vCPUs (AMD EPYC).", "r²SCAN+rVV10 single point of a molecule in VASP, after a rough start in RPBE (2 atoms): 94 s on 8 vCPUs (AMD EPYC).", "r²SCAN+rVV10 search for saddles and their ends in VASP, with the learned potential PET-MAD choosing the steps (115 atoms): 5,320 s on 32 vCPUs (AMD EPYC).", "first guesses at the step's saddles with the learned potential PET-MAD and D3(BJ) (115 atoms): 352 s on 16 vCPUs (AMD EPYC).", "relaxations with a learned potential, and not DFT (115 atoms): 66 s on one shared H100.", "checks of the proposed structures with the learned potential PET-MAD and D3(BJ) (115 atoms): 29 s on 8 vCPUs (AMD EPYC).", "rev-vdW-DF2 single point of a molecule in VASP, after a rough start in RPBE (2 atoms): 34 s on 8 vCPUs (AMD EPYC).", "RPBE single point of a molecule in VASP, after a rough start in RPBE (2 atoms): 20 s on 8 vCPUs (AMD EPYC).", "HSE06-D3(BJ) single point of a molecule in VASP, after a rough start in RPBE (2 atoms): 30 s on 8 vCPUs (AMD EPYC).", "rev-vdW-DF2 single point in VASP, after a rough start in RPBE, 5 runs (113 to 115 atoms): 105 to 150 s each on 16 vCPUs (AMD EPYC, Intel Xeon).", "RPBE single point in VASP, after a rough start in RPBE, 5 runs (113 to 115 atoms): 113 to 231 s each on 16 vCPUs (AMD EPYC, Intel Xeon).", "HSE06-D3(BJ) single point in VASP, after a rough start in RPBE, 5 runs (113 to 115 atoms): 254 to 508 s each on 32 vCPUs (AMD EPYC, Intel Xeon).", "r²SCAN+rVV10 force constants by finite differences in VASP (2 atoms): 263 s on 8 vCPUs (AMD EPYC).", "r²SCAN+rVV10 force constants by finite differences in VASP, 5 runs (113 to 115 atoms): 3,219 to 5,356 s each on 32 vCPUs (AMD EPYC, Intel Xeon).", "search for adsorbed complexes with the learned potential PET-MAD and D3(BJ) (115 atoms): 710 s on 16 vCPUs (AMD EPYC)."]}